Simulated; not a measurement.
{"formula": "CaGa2P2", "space_group": "P6_3/mmc", "property": "elastic stiffness", "method": {"name": "r²SCAN, from the stresses under strains of about 1% with the atoms relaxed, at 0 K", "program": "dft", "known_error": "In our tests of r²SCAN on semiconductors and insulators without moments, the bulk modulus was typically 6% from the measured one (167 crystals), and the shear modulus 4%, mostly too high (57)."}, "notes": ["The constants are the independent ones, in Voigt's notation, with x along a and y in the plane of a and b.", "The first three moduli are a polycrystal's, as Hill's means of Reuss's and Voigt's bounds, and they give the sound speeds and the Debye temperature. The hydrostatic bulk modulus is a single crystal's, in the limit of zero pressure. The minimum conductivity is Cahill's estimate of what vibrations alone would carry in the same solid fully disordered, at high temperature, and isn't the crystal's.", "An elastically stable crystal can still have unstable vibrations."], "caution": "The crystal's structure or ground state is in some doubt; see the notes after the results.", "structure": {"cell": {"a": 3.839, "c": 16.397}, "sites": [["Ca", "2a", 0, 0, 0], ["Ga", "4f", "1/3", "2/3", 0.1754], ["P", "4f", "1/3", "2/3", 0.6154]], "relaxed_in": "r²SCAN", "starting_structure": "a calculated one from the Materials Project"}, "values": {"bulk_modulus_GPa": 71.5, "shear_modulus_GPa": 53.7, "young_modulus_GPa": 129, "poisson_ratio": 0.2, "elastically_stable": true, "elastic_constants_GPa": {"C11": 151, "C12": 36.5, "C13": 33.2, "C33": 137, "C44": 50.1}, "density_g_per_cm3": 3.83, "hydrostatic_bulk_modulus_GPa": 71.4, "bulk_modulus_bounds_GPa": [71.4, 71.6], "shear_modulus_bounds_GPa": [53.7, 53.8], "universal_anisotropy_index": 0.02, "bulk_over_shear_modulus": 1.33, "young_moduli_along_x_y_z_GPa": [137, 137, 125], "linear_compressibilities_along_x_y_z_per_TPa": [4.42, 4.42, 5.16], "longitudinal_sound_speed_km_per_s": 6.11, "transverse_sound_speed_km_per_s": 3.75, "mean_sound_speed_km_per_s": 4.13, "debye_temperature_K": 447, "minimum_lattice_thermal_conductivity_W_per_m_K": 1.0}, "measured": ["Measured: density 3.853 g/cm³ (hexagonal, single crystal, 200 K, X-ray density)."], "ground_state": {"method": "r²SCAN", "program": "dft", "energy_above_hull_meV_per_atom": 0, "magnetic_order": "none"}, "notes_on_the_results": {"notes": ["The remaining notes are on the crystal's structure and ground state.", "In r²SCAN, a gap as narrow as this crystal's is often half the real one, or less."]}, "run_times": {"this_property": ["r²SCAN relaxation in a fixed cell for the elastic constants, 4 runs (10 atoms, 900 k-points): from 22 s (3 steps) to 56 s (4 steps) on 16 vCPUs, summing to 2.7 min."]}}